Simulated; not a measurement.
{"fragment": "cyclo[CCCHCHCH]", "formula": "C5H3", "face": "CsCl-type RuSi(110)", "about": "Part of a network of reactions for the thermal atomic layer deposition of RuSi on itself. The slab was cut from the crystal at rev-vdW-DF2's lattice (a = 2.931 Å), and is 6.3 Å thick, with its lowest 50% of atoms held and Ru and Si outermost. In rev-vdW-DF2 it had the lowest surface energy of 8 endings of 5 low-index faces that aren't polar, each in its smallest cell, at chemical potentials midway between those of the film's equilibria with its two neighbouring solids. In rev-vdW-DF2's tests of this slab with Cl, CO and an adatom, a finer k-mesh than the energies' moved an energy of adsorption by up to 0.03 eV (1.5%), a wider cell (where the site was the same) by 0.02 eV (1.1%), and more held layers by 0.04 eV (2.2%), where the percentages are of those energies' mean size. The film is taken to be this form of the crystal, though it may grow in another, or be amorphous.", "method": "Plane-wave PAW DFT. rev-vdW-DF2 made the structures and vibrations, from starts that learned potentials proposed, and r²SCAN+rVV10, optB88-vdW and RPBE are single points on those structures. optB88-vdW is close kin to rev-vdW-DF2, so their agreement shows little, and RPBE has no dispersion, so it binds large fragments too weakly. A star marks what is adsorbed. Each fragment is alone in its cell on a clean face, where a film that grows is crowded and rough. Energies are electronic, with no zero-point energy unless they say so. The slab is Ru32Si32, with its lowest 32 atoms held, in a cell of 0.97 nm² by 25 Å, with a dipole correction. Its k-mesh is 2×2 shifted for structures and 3×3 for energies, which are extrapolated from a Gaussian smearing of 0.2 eV. Each energy had a search for lower electronic states. rev-vdW-DF2's also tested for a magnet, and the other methods have spin only where it found one. Free molecules and solids were relaxed in rev-vdW-DF2 too, in cells and meshes of their own, and each method has one cutoff for them and the slab. Atoms count as bonded within 1.22 times the sum of their covalent radii plus 0.1 Å, and hollows of different stacking aren't told apart. Wavenumbers are with the slab held still, so by the reduced mass the stretch of a bond to one of its atoms is too low, by up to about half where that atom is much the lighter.", "search": "The learned potential PET-MAD relaxed 112 starts, which were made by docking it at random sites. It then tried 96 changes to the lowest. Another learned potential relaxed 144 more starts. DFT relaxed 5 of the proposed structures.", "known_errors": ["Against 9 binding energies of H, O and small molecules on Ru, Rh and Ir, derived from measurements, the mean absolute error was 0.33 eV (29% of the mean size) in rev-vdW-DF2, 0.49 (43%) in r²SCAN+rVV10, 0.33 (29%) in optB88-vdW and 0.29 (25%) in RPBE. In rev-vdW-DF2, all of them were too strong. RPBE's error is mostly that of NH₃ and two alkanes, which it binds too weakly or not at all. In rev-vdW-DF2, 7 differences between them of over 0.2 eV (0.61 on average) were 25% off, and 100% had the right sign. So rev-vdW-DF2 missed our pass mark (0.2 eV and 25%, with differences under 50% off and 85% right in sign). Trends between faces are barely tested. No measured case had a halogen, a precursor or a large ligand, or was on Mo or a compound.", "A random 75 early fragments were searched again, about three times as hard and from another seed. In rev-vdW-DF2 that found a state over 0.1 eV lower (3% of a mean formation energy) in 6 of them, by at most 0.8 eV. The larger ones among them had had about 50 to 65 starts on PET-MAD, where later ones have 112."], "first_starts_that_became_something_else_on_PET-MAD": {"CCHCHCC* + H*": 1, "[C]1[C]2[CH][CH][CH]12*": 1}, "formation_energy_eV": {"reaction": "5 CH4(g) → cyclo[CCCHCHCH]* + 8.5 H2(g)", "rev-vdW-DF2": 6.57, "r²SCAN+rVV10": 7.32, "optB88-vdW": 6.58, "RPBE": 7.97, "range": "1.40 eV, 20% of their mean size (0.75 eV without RPBE)", "signs": "agree"}, "in_rev-vdW-DF2": {"bonded": "C to 1 Ru and 1 Si (×2)", "bonds_to_the_slab_Å": {"C1–Si(s)": [1.91], "C1–Ru(s)": [2.25], "C2–Si(s)": [1.91], "C2–Ru(s)": [2.25]}, "own_bonds_Å": {"C1–C2": 1.5, "C2–C3": 1.41, "C3–H4": 1.09, "C3–C5": 1.41, "C5–H6": 1.09, "C1–C7": 1.42, "C5–C7": 1.41, "C7–H8": 1.09}, "bader_charge_e": -1.45, "bader_charges_e": {"C1": -0.75, "C2": -0.75, "C3": -0.02, "H4": 0.04, "C5": -0.03, "H6": 0.04, "C7": -0.02, "H8": 0.04}, "work_function_eV": {"clean": 5.14, "with_it": 4.69}, "d_band_centre_of_the_bonded_atoms_when_clean_eV": -1.33, "largest_move_of_a_slab_atom_Å": 0.13, "wavenumbers_cm-1": "68 126 153 267 300 305 570 618 752 813 830 840 908 980 1052 1089 1130 1243 1275 1403 1420 3103 3116 3126", "poses_and_their_eV_above_it_on_the_structures_mesh": [["C to 1 Ru and 1 Si (×2)", 0.0], ["C to 1 Ru and 1 Si (×2)", 0.24], ["C to 1 Ru and 1 Si; C to 2 Ru", 0.5], ["C to 2 Ru and 1 Si (×2)", 0.52]], "structure_Å": "C1 0.00 0.00 1.45; C2 -1.49 -0.17 1.45; C3 -1.89 -0.22 2.80; H4 -2.91 -0.35 3.16; C5 -0.74 -0.09 3.61; H6 -0.74 -0.10 4.70; C7 0.40 0.05 2.80; H8 1.42 0.18 3.16; Si(s) 0.16 1.23 0.00; Ru(s) 1.02 -1.26 -0.11; Si(s) -1.65 -1.40 -0.01; Ru(s) -2.51 1.09 -0.11"}, "run_times": ["a search for a fragment's poses with the learned potential PET-MAD (72 atoms): 441 s on 16 vCPUs (AMD EPYC).", "relaxations with a learned potential, and not DFT (72 atoms): 18 s on one shared H100.", "rev-vdW-DF2 relaxation of a slab, 6 runs (64 to 72 atoms): 22 to 266 s each on 16 vCPUs (AMD EPYC, Intel Xeon).", "rev-vdW-DF2 single point on a slab, with a search for lower electronic states, 3 runs (64 to 72 atoms): 13 to 181 s each on 16 vCPUs (AMD EPYC).", "r²SCAN+rVV10 single point on a slab, with a search for lower electronic states, 2 runs (64 to 72 atoms): 79 to 436 s each on 16 vCPUs (AMD EPYC, Intel Xeon).", "optB88-vdW single point on a slab, with a search for lower electronic states, 2 runs (64 to 72 atoms): 22 to 36 s each on 16 vCPUs (AMD EPYC).", "RPBE single point on a slab, with a search for lower electronic states, 2 runs (64 to 72 atoms): 19 to 29 s each on 16 vCPUs (AMD EPYC).", "rev-vdW-DF2 force constants of an adsorbate by finite differences in the DFT code, 2 runs (72 atoms): 228 to 786 s each on 16 vCPUs (AMD EPYC, Intel Xeon)."]}